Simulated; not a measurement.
{"formula": "MgFeGeO4", "space_group": "Imma", "property": "relaxed structure and formation energy", "method": {"name": "r²SCAN+U (U = 2.5 eV on Fe)", "program": "dft", "known_error": "On oxides and halides with a U in our tests, it missed measured formation enthalpies by 0.03 eV per atom and volumes by 1% on average. Its competing phases and elements may have used any of our builds. Put on one zero, their energies agreed within 0.13 meV per atom in nine of ten, but about one magnetic run in fifty ended in another state."}, "notes": ["A learned potential took the relaxation's first steps, and DFT finished it. No distortion of lower symmetry was looked for, except any that an order of spins or orbitals brings, so the crystal may be unstable against one.", "The hull is built from a list of measured and predicted phases of these elements, in the same method. Most of those were relaxed by a learned potential and then loosely by DFT, which in a few left the potential's cell as it was.", "The energies of the metals with a U, and of O₂, F₂ and Cl₂, each have a shift that is fitted to measured formation enthalpies.", "A label such as O1 counts that element's sites, in the structure's order.", "The formation energy is relative to hcp Mg, Fe's fitted energy, diamond Ge and O₂'s fitted energy.", "Our list of phases has no other structure of this formula, so none was compared.", "Its gap is called direct or indirect in the zone of the magnetic cell, which is twice as large as the crystal's primitive cell and folds its bands.", "In our tests on oxides, the gap in r²SCAN with a U missed measured ones by 0.5 eV on average, and was about as often too wide as too narrow.", "r²SCAN+U can choose the wrong magnetic order, or give one to a crystal that really has none."], "caution": "Some of these results are doubtful; see the notes after them.", "values": {"formation_energy_eV_per_atom": -2.189, "energy_above_hull_meV_per_atom": 0, "band_gap_eV": 2.07, "gap_is_direct": true, "least_direct_gap_eV": 2.07, "density_g_per_cm3": 4.95, "volume_Å3_per_atom": 10.38, "magnetic_order": "antiferromagnetic", "kind_of_order_is_decided_in_this_method": true, "net_moment_μB_per_formula_unit": 0.0, "dimensions_of_bonding": 3, "is_polar": false, "nearest_neighbours_Å": {"Ge–O": 1.78, "Mg–O": 2.08, "Fe–O": 2.12}, "neighbours": {"Mg": "6 O (4 at 2.08 and 2 at 2.10 Å) [MgO₆ octahedron]", "Fe": "6 O at 2.12 Å [FeO₆ octahedron, angles 87 to 93°]", "Ge": "4 O at 1.78 Å [GeO₄ tetrahedron]", "O1": "1 Ge at 1.78 Å, 1 Mg at 2.10 Å and 2 Fe at 2.12 Å", "O2": "1 Ge at 1.78 Å, 2 Mg at 2.08 Å and 1 Fe at 2.12 Å"}, "shortest_distances_of_other_pairs_Å": {"Fe–Fe": 2.91, "Mg–Fe": 2.95, "Mg–Mg": 2.98, "Mg–Ge": 3.43, "Fe–Ge": 3.46, "Ge–Ge": 3.59}, "lowest_mixture_of_other_formulas": [{"formula": "Fe2GeO4", "space_group": "Fd-3m", "share_of_atoms": 0.5, "formation_energy_eV_per_atom": -1.718, "structure_is_from": "the Materials Project"}, {"formula": "Mg2GeO4", "space_group": "Fd-3m", "share_of_atoms": 0.5, "formation_energy_eV_per_atom": -2.652, "structure_is_from": "the Materials Project"}], "energy_above_that_mixture_meV_per_atom": -4}, "structure": {"cell": {"a": 5.823, "b": 5.966, "c": 8.368}, "sites": [["Mg", "4a", 0, 0, 0], ["Fe", "4c", 0.25, 0.25, 0.25], ["Ge", "4e", 0, 0.25, 0.6248], ["O", "8h", 0, 0.0079, 0.7492], ["O", "8i", 0.2498, 0.25, 0.9971]], "relaxed_in": "r²SCAN+U (U = 2.5 eV on Fe)", "before_relaxation": {"source": "a calculated one from the Alexandria database", "space_group": "Imma", "cell": {"a": 5.907, "b": 6.028, "c": 8.446}, "sites": [["Mg", "4a", 0, 0, 0], ["Fe", "4c", 0.25, 0.25, 0.25], ["Ge", "4e", 0, 0.25, 0.6247], ["O", "8h", 0, 0.0072, 0.7492], ["O", "8i", 0.2494, 0.25, 0.9974]]}}, "notes_on_the_results": {"notes": ["Through its 6 O, Mg shares edges with 2 Mg and 4 Fe, and corners with 6 Ge. Through its 6 O, Fe shares edges with 4 Mg and 2 Fe, and corners with 6 Ge. Through its 4 O, Ge shares corners with 6 Mg and 6 Fe.", "Occupations of the d shells' natural orbitals, out of 1 for each spin, with U = 2.5 eV on Fe: Fe, majority 1.00 × 2, 0.99 × 3 and minority 0.97, 0.12, 0.11, 0.04 × 2.", "The electrons with a U may settle in several states, and this is the lowest that a search found in this cell."]}, "run_times": {"relaxation_and_ground_state": ["The learned potential PET-OMat, first guess at the structure, which DFT may not use (14 atoms): 11 s on 4 vCPUs (AMD EPYC).", "r²SCAN+U single point, 11 runs: from 9 s (14 atoms, 4×4×4 k-mesh, light settings) to 27 s (28 atoms, 24 k-points, spin-polarised, light settings) on 4 vCPUs (AMD EPYC), summing to 3.4 min.", "r²SCAN+U single point, 6 runs (spin-polarised): from 9 s (28 atoms, 32 k-points, light settings) to 20 s (28 atoms, 150 k-points) on 16 vCPUs (AMD EPYC), summing to 87 s.", "r²SCAN+U search for the lowest filling of the orbitals, 2 runs (spin-polarised, light settings): 26 s (28 atoms, 8 k-points) and 1.7 min (14 atoms, 16 k-points) on 4 vCPUs (AMD EPYC).", "r²SCAN+U relaxation, 2 runs (spin-polarised, 5 steps): 11 s (14 atoms, 4×4×4 k-mesh) and 35 s (28 atoms, 150 k-points) on 16 vCPUs (AMD EPYC).", "r²SCAN+U single point with band energies, 2 runs (28 atoms, 150 k-points, spin-polarised): 23 s (bands at 4 k-points) and 31 s (bands at 72 k-points) on 16 vCPUs (AMD EPYC).", "Together these used 73 vCPU-minutes."]}}